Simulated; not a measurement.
{"material": "amorphous Si₈₃Mg₁₇ oxynitride with 67% N", "nominal_atomic_percent": {"Mg": 7.17, "N": 38.74, "O": 19.08, "Si": 35.01}, "how_its_cells_were_made": "The learned potential PET-MAD-S 1.6 cooled 6 melts of about 98 atoms (starting temperature 3600 to 4300 K) at 79 to 96 K/ps, with its pressure corrected to DFT's, to 45% of their starting temperature, and then to 300 K in a few ps. VASP, in r²SCAN+rVV10 without spin, then relaxed each glass's atoms and volume at 0 K. Springs kept the hot anions from pairing. So fast a quench leaves more disorder than a real glass has, and the composition may really crystallise or unmix.", "cell": "Number 5 of 6. One cell's values scatter about the glass's.", "atoms_in_the_cell": {"Mg": 7, "N": 38, "O": 20, "Si": 35}, "structure": {"method": "A learned potential's quench, last relaxed in r²SCAN+rVV10 by our DFT code.", "cubic_cell_side_angstrom": 10.768, "positions_angstrom": {"Mg": [[2.03, 8.92, 9.91], [3.61, 3.49, 0.65], [6.8, 7.86, 9.26], [1.93, 7.95, 4.28], [5.32, 8.61, 5.76], [5.01, 2.15, 9.06], [0.56, 8.93, 2.12]], "N": [[1.07, 2.56, 6.26], [7.76, 5.15, 7.75], [6.22, 2.79, 7.49], [8.33, 3.53, 1.93], [2.39, 9.6, 2.94], [6.58, 7.83, 7.22], [2.75, 4.94, 1.82], [2.63, 0.26, 5.45], [0.0, 0.3, 4.93], [10.36, 1.6, 2.24], [9.41, 7.4, 7.36], [10.15, 9.88, 0.89], [1.54, 7.16, 8.19], [8.81, 9.32, 5.59], [0.09, 9.22, 9.12], [9.42, 2.53, 4.48], [6.11, 10.37, 1.26], [10.65, 4.87, 7.56], [7.22, 3.8, 5.18], [7.22, 0.95, 5.2], [3.5, 9.87, 0.2], [8.33, 1.14, 0.34], [6.5, 9.19, 4.11], [7.3, 3.49, 9.88], [2.64, 4.59, 7.37], [8.93, 2.64, 7.23], [4.73, 0.28, 3.6], [0.83, 8.77, 6.38], [7.98, 9.38, 9.93], [5.18, 5.19, 6.29], [7.63, 6.53, 5.47], [2.07, 7.79, 0.98], [2.05, 1.66, 3.48], [3.34, 1.58, 7.84], [3.29, 7.24, 5.89], [1.66, 2.57, 0.6], [9.91, 3.74, 10.57], [8.68, 10.76, 3.12]], "O": [[2.89, 4.7, 4.72], [9.62, 6.27, 9.57], [4.43, 1.76, 0.4], [0.13, 5.99, 1.09], [0.88, 2.72, 8.63], [4.54, 3.97, 9.72], [4.86, 2.44, 5.24], [6.06, 6.17, 9.65], [6.85, 5.59, 3.17], [0.04, 8.5, 3.9], [5.85, 0.32, 9.7], [5.92, 4.6, 1.03], [9.31, 5.05, 3.87], [1.41, 6.35, 3.28], [8.28, 5.89, 0.9], [3.13, 9.44, 7.67], [5.0, 10.64, 6.31], [1.46, 4.86, 9.8], [0.62, 3.77, 3.02], [4.63, 8.46, 2.33]], "Si": [[5.49, 0.93, 5.03], [7.59, 3.46, 8.16], [7.15, 10.66, 10.67], [8.43, 2.87, 0.29], [8.14, 7.92, 6.31], [1.7, 6.26, 1.52], [9.32, 0.39, 1.55], [3.03, 0.2, 3.72], [5.61, 9.72, 2.78], [10.55, 3.18, 7.26], [7.78, 10.19, 4.47], [1.15, 2.28, 2.15], [9.68, 5.45, 0.19], [9.62, 9.45, 10.16], [9.81, 1.06, 3.8], [8.13, 2.41, 5.61], [0.06, 8.17, 7.82], [2.35, 8.13, 6.97], [7.79, 5.26, 4.45], [4.75, 0.21, 0.29], [2.3, 2.82, 7.48], [3.5, 5.48, 6.08], [9.6, 3.61, 3.16], [6.6, 6.11, 6.82], [3.23, 8.91, 1.58], [0.79, 3.4, 10.24], [7.3, 4.93, 1.79], [5.91, 4.68, 10.15], [5.76, 3.54, 6.07], [1.43, 5.43, 8.25], [3.47, 0.17, 6.92], [2.06, 4.84, 3.34], [9.29, 5.83, 8.02], [1.36, 1.33, 5.11], [10.5, 9.39, 5.19]]}}, "density": {"method": "The volume that VASP's r²SCAN+rVV10 gave after the learned potential's quench.", "known_error": "It was 4% from the measured density (root mean square) in 45 oxide glasses and dense films.", "g_per_cm3": 2.67}, "thermal_conductivity": {"method": "Calculated by the harmonic theory of Allen and Feldman, in r²SCAN+rVV10 without spin, by our plane-wave PAW DFT code. That relaxed the cell's atoms again at its volume, to 0.003 eV/Å, and found its force constants by perturbation theory, at 500 eV and Γ. They were interpolated to 4×4×4 wavevectors, with the long-ranged forces of the Born charges. A mode's diffusivity sums its couplings to the others by the heat flux, and we gave that sum's delta function a Gaussian's standard deviation of 1.7 meV, which is four spacings of the lower half of the modes. The modes have Bose–Einstein statistics, and the structure is frozen at every temperature. Anharmonicity, the long free paths of sound waves, any electrons' heat and a film's interfaces are left out.", "known_error": "It usually reads low, and it failed its check on films. For about 55 bulk oxide glasses at room temperature, it gave a median 0.8 of the measured value, and 0.65 to 1.1 for eight in ten. About a quarter of those were measured as diffusivities, which we multiplied by our own heat capacities. For 19 oxide and nitride films the median was 0.8 too, but that range was 0.5 to 1.6, and it predicted the changes between one laboratory's films no better than assuming none. In–Zn and In–Ga–Zn oxides read 0.45 to 0.75, and no oxide of Hf or Zr could be checked. Other temperatures are nearly unchecked, and the cold values can be much lower still, as Si₃N₄'s was at 100 K.", "at_300_k_w_per_m_k": 1.03, "along_x_y_and_z_at_300_k_w_per_m_k": [1.04, 1.03, 1.02], "by_temperature_w_per_m_k": {"100 K": 0.405, "150 K": 0.635, "200 K": 0.807, "250 K": 0.935, "300 K": 1.03, "400 K": 1.16, "500 K": 1.24, "600 K": 1.29}}, "dielectric_response": {"method": "Perturbation theory in r²SCAN+rVV10 by our DFT code, on a shifted 2×2×2 mesh, with the ions' part from the harmonic modes at Γ. One soft mode can dominate that part in a cell.", "known_error": "These weren't themselves checked against measurements. In 356 oxide cells both constants were a median 2% above those of a method in VASP, whose static constant erred by about 25% against measured oxides. That one was 1.6 to 1.8 times too high for five of nine films with much La or Zr, and only 0.4 to 0.6 of the four highest measured constants, those of Nb₂O₅, SrTa₂O₆, LaLuO₃ and a bismuth borate.", "electronic_dielectric_constant": 3.23, "static_dielectric_constant": 6.88, "mean_born_charges_e": {"Mg": 2.08, "N": -2.25, "O": -1.85, "Si": 3.08}}, "run_times": ["r²SCAN+rVV10 relaxation, perturbation theory with a field and Allen–Feldman sums in our DFT code (100 atoms): 479 s on 16 vCPUs (AMD EPYC)."]}